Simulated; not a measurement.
{"formula": "V3B2", "space_group": "P4/mbm", "property": "orbital make-up of the electronic states", "method": {"name": "r²SCAN, with Löwdin's projections of the states", "program": "our DFT code", "known_error": "In our tests on 61 crystals, our DFT code and VASP agreed within 0.05 eV on a centre and 1 point on a share nine times in ten, but another choice of orbitals often changes a share by 10 to 60% of itself, and typically moves a centre by 0.1 eV, or by 0.3 for an early metal's d and 0.7 for a metal's p."}, "notes": ["Our DFT code projects the states on free atoms' orbitals, made orthogonal by Löwdin's method, and our own script averages over energy, so counts and shares are approximate.", "A shell's centre is the mean energy of the middle 80% of its filled states, over all its element's atoms, and its marks are the means around their 10% and 90% points. Its count includes its share of the bonds, so a formally empty shell has one too.", "Energies are from the Fermi level, and states are counted down to −17 eV. A shell may have gaps between its marks, so its centre is a mean and needn't be a level. Weight in a distant band can pull a mark far out, and the centre too.", "Densities of states are of both spins, and are converged to about 5%, except beside narrow peaks and in dips. Those at the Fermi level are averaged over about 0.1 eV, so beside a steep edge they take in its tail.", "The rest of the states lies in shells that aren't named, such as most elements' outer s, or in no orbital, as between the atoms. Most metals' empty p shells aren't projected on, so their neighbours' counts and shares take in part of that weight."], "values": {"filled_shells": {"V 3d": {"electrons_per_atom": 3.9, "centre_eV": -1.99, "lower_mark_eV": -5.0, "upper_mark_eV": -0.5}, "B 2p": {"electrons_per_atom": 2.7, "centre_eV": -3.61, "lower_mark_eV": -7.1, "upper_mark_eV": -1.6}}, "states_at_the_fermi_level_per_eV_per_atom": 0.31, "mean_states_per_eV_per_atom_in_ranges_from_the_fermi_level": {"−1.5 to 0 eV": 0.73, "−0.3 to 0 eV": 0.42, "0 to 0.3 eV": 0.26, "0 to 1.5 eV": 0.42}, "shares_at_the_fermi_level_percent": {"V 3d": 85, "B 2p": 8, "the rest": 7}, "states_at_the_fermi_level_per_eV_per_atom_of_its_element": {"V 3d": 0.44, "B 2p": 0.058}}, "structure": {"cell": {"a": 5.701, "c": 3.007}, "sites": [["V", "2a", 0, 0, 0], ["V", "4h", 0.1783, 0.6783, 0.5], ["B", "4g", 0.3892, 0.8892, 0]], "relaxed_in": "r²SCAN", "starting_structure": "a measured one from the Crystallography Open Database"}, "ground_state": {"method": "r²SCAN", "program": "our DFT code", "energy_above_hull_meV_per_atom": 0, "magnetic_order": "none"}, "notes_on_the_results": {"notes": ["Within 1.5 eV of the Fermi level the density of states, per eV and atom and averaged over about 0.1 eV, is highest (1.01) at −1.20 eV. Within 1.5 eV of the Fermi level it is lowest (0.24) at +0.25 eV."]}, "run_times": {"this_property": ["Our DFT code, r²SCAN single point with density of states (10 atoms, 432 k-points, 3,168-point k-mesh for the density of states): 17 s on 16 vCPUs (Intel Xeon)."]}}